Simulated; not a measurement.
{"formula": "ZrNiAs", "space_group": "P-6m2", "property": "plasma frequency and Fermi velocity", "method": {"name": "r²SCAN", "program": "The DFT code and BoltzTraP2 26.3.1", "known_error": "In our tests on 28 metals, its plasma frequencies missed the measured ones by 13% in the median and were mostly too high, most of all in the magnets Fe and FeSn, at 1.7 and 2.6 times the measured."}, "notes": ["BoltzTraP2 interpolated the bands from 330 irreducible k-points. The sums over the Fermi surface are at 300 K, without spin–orbit coupling. The plasma frequency is Drude's, unscreened. All electrons are taken to have one mean free path λ, which isn't calculated. Correlations that make electrons heavier are left out."], "structure": {"cell": {"a": 3.892, "c": 3.652}, "sites": [["Zr", "1a", 0, 0, 0], ["Ni", "1d", "1/3", "2/3", 0.5], ["As", "1f", "2/3", "1/3", 0.5]], "relaxed_in": "r²SCAN", "starting_structure": "a calculated one from the Alexandria database"}, "values": {"plasma_frequency_eV": 4.19, "rms_fermi_velocity_1e5_m_per_s": 4.05, "resistivity_times_mean_free_path_1e-16_ohm_m2": 12.1, "lowest_plasma_frequency_eV": 4.01, "highest_plasma_frequency_eV": 4.52, "resistivity_times_mean_free_path_along_best_axis_1e-16_ohm_m2": 9.75, "resistivity_times_mean_free_path_along_worst_axis_1e-16_ohm_m2": 13.8}, "ground_state": {"method": "r²SCAN", "program": "dft", "energy_above_hull_meV_per_atom": 0, "magnetic_order": "none"}, "notes_on_the_results": {"notes": ["The plasma frequency is 4.01 eV in the ab plane and 4.52 along c, with a root mean square of 4.19. On their own k-mesh, these sums have 0.65 states per eV and atom at the Fermi level.", "The resistivity times λ is 13.8 × 10⁻¹⁶ Ω m² in the ab plane and 9.75 along c, with a harmonic mean of 12.1."]}, "run_times": {"this_property": ["r²SCAN single point with band energies, 3 runs (3 atoms, 1,100 k-points): from 11 s (bands at 133 k-points) to 16 s (bands at 320 k-points) on 4 vCPUs (Intel Xeon), summing to 39 s.", "BoltzTraP2, band interpolation and Boltzmann transport, 2 runs (3 atoms, 3 bands): 3 s (133 irreducible k-points) and 4 s (330 irreducible k-points) on 4 vCPUs (AMD EPYC).", "Together these used 3.1 vCPU-minutes."]}}